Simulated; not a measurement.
{"formula": "PdGa6", "space_group": "Cmcm", "property": "relaxed structure and formation energy", "method": {"name": "r²SCAN", "program": "dft", "known_error": "On alloys and other crystals with few anions or none in our tests, it missed measured formation enthalpies by 0.05 eV per atom and volumes by 1.5% on average. Its competing phases and elements may have used any of our builds. Put on one zero, their energies agreed within 0.13 meV per atom in nine of ten, but about one magnetic run in fifty ended in another state."}, "notes": ["A learned potential took the relaxation's first steps, and DFT finished it. No distortion of lower symmetry was looked for, except any that an order of spins or orbitals brings, so the crystal may be unstable against one.", "The hull is built from a list of measured and predicted phases of these elements, in the same method. Most of those were relaxed by a learned potential and then loosely by DFT, which in a few left the potential's cell as it was.", "In our tests the cohesive energies of 22 transition metals missed by 0.4 eV per atom on average, and a compound carries its elements' errors in proportion.", "The states at the Fermi level are averaged over about 0.1 eV.", "A label such as Ga1 counts that element's sites, in the structure's order.", "The formation energy is relative to fcc Pd (ferromagnetic in r²SCAN, unlike the real metal; the moments lower that metal by about 10 meV per Pd atom) and α-Ga.", "Our list of phases has no other structure of this formula, so none was compared."], "structure": {"cell": {"a": 6.9, "b": 8.66, "c": 8.226}, "sites": [["Pd", "4c", 0, 0.1065, 0.25], ["Ga", "8e", 0.2003, 0, 0], ["Ga", "8f", 0, 0.3101, 0.0171], ["Ga", "8g", 0.1995, 0.7975, 0.25]], "relaxed_in": "r²SCAN", "before_relaxation": {"source": "a calculated one from the Alexandria database", "space_group": "Cmcm", "cell": {"a": 7.51, "b": 8.444, "c": 8.074}, "sites": [["Pd", "4c", 0, 0.1098, 0.25], ["Ga", "8e", 0.1956, 0, 0], ["Ga", "8f", 0, 0.325, 0.0142], ["Ga", "8g", 0.201, 0.7784, 0.25]]}}, "values": {"formation_energy_eV_per_atom": -0.135, "energy_above_hull_meV_per_atom": 64, "cohesive_energy_eV_per_atom": 3.15, "band_gap_eV": 0.0, "states_at_fermi_level_per_eV_per_atom": 0.29, "unenhanced_sommerfeld_coefficient_mJ_per_K2_per_mol_of_atoms": 0.69, "density_g_per_cm3": 7.09, "volume_Å3_per_atom": 17.55, "magnetic_order": "none", "dimensions_of_bonding": 3, "is_polar": false, "nearest_neighbours_Å": {"Pd–Ga": 2.6}, "neighbours": {"Pd": "10 Ga (8 at 2.60 to 2.65 and 2 at 3.01 Å)", "Ga1": "2 Pd at 2.64 Å and 7 Ga at 2.65 to 3.02 Å", "Ga2": "1 Pd at 2.60 Å and 9 Ga at 2.65 to 3.30 Å", "Ga3": "2 Pd at 2.65 and 3.01 Å and 7 Ga (2 at 2.70, 3 at 2.75 and 2 at 2.83 Å)"}, "lowest_mixture_of_other_formulas": [{"formula": "Ga", "share_of_atoms": 0.524}, {"formula": "Pd3Ga7", "space_group": "Im-3m", "share_of_atoms": 0.476, "formation_energy_eV_per_atom": -0.418, "structure_is_from": "the Materials Project"}], "energy_above_that_mixture_meV_per_atom": 64}, "notes_on_the_results": {"notes": ["No moments survive from a start with parallel spins."]}, "run_times": {"relaxation_and_ground_state": ["The learned potential PET-MAD, first guess at the structure, which DFT may not use (14 atoms): 10 s on 4 vCPUs (Intel Xeon).", "r²SCAN single point, 4 runs (14 atoms): from 10 s (144 k-points, light settings) to 64 s (360 k-points) on 4 vCPUs, summing to 1.9 min.", "r²SCAN relaxation, 3 runs (14 atoms): from 49 s (192 k-points, 8 steps) to 90 s (360 k-points, 7 steps) on 4 vCPUs (Intel Xeon), summing to 3.5 min.", "r²SCAN single point with band energies (14 atoms, 192 k-points, bands at 153 k-points): 59 s on 4 vCPUs (Intel Xeon 6975P-C).", "Together these used 26 vCPU-minutes."]}}